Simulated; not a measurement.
{"formula": "BaAu2Zn2", "space_group": "I4/mmm", "property": "optical response and colour of a metal", "method": {"name": "r²SCAN", "program": "dft", "known_error": "In our tests on 21 metals, its reflectance near 633 nm missed the measured one by 4 percentage points in the median, but by 19 to 28 in copper, TiN and AuAl₂, and in an earlier test by 38 in VN."}, "notes": ["The spectrum is that of independent particles, without local fields or spin–orbit coupling. The free electrons' damping isn't calculated, but taken as 0.1 eV. The transitions between bands are smeared by 0.1 eV, and their lifetimes, which would smooth peaks and dips, are left out.", "A reflectance is a flat surface's at normal incidence, and the colour is that of its mirror reflection in daylight. They and ε are means over polarisations. The film is free-standing and has that mean ε, and the sunlight is AM1.5G. The sphere is far smaller than the wavelength, and a value for a range is a mean over photon energy. The dip is the lowest clear local minimum from 390 to 750 nm, and its place is only rough.", "r²SCAN puts the filled d bands of Au too high, so any transitions from them begin too low, in a true metal by some tenths of an eV.", "The lowest plasmon is taken as the first energy at which ε₁ rises through zero with an ε₂ under 2, or under 5 if that zero is sharp. The strongest peak of energy loss can lie far higher. Over 8 eV ε₁ often grazes zero, so the plasmon can be many eV wide, and another zero could have counted. Its energy hasn't been tested against measurement."], "structure": {"cell": {"a": 4.463, "c": 11.475}, "sites": [["Ba", "2a", 0, 0, 0], ["Au", "4e", 0, 0, 0.3723], ["Zn", "4d", 0, 0.5, 0.25]], "relaxed_in": "r²SCAN", "starting_structure": "a calculated one from the Open Quantum Materials Database"}, "values": {"unscreened_plasma_energy_of_free_electrons_eV": 5.25, "least_unscreened_plasma_energy_over_polarisations_eV": 4.21, "polarisation_of_plasmon_and_onset": "across c", "lowest_plasmon_eV": 8.26, "interband_onset_eV": null, "reflectance_percent": {"450 nm": 65, "550 nm": 69, "633 nm": 65, "650 nm": 64}, "permittivity_at_633_nm": {"ε1": -11, "ε2": 22}, "dip_in_reflectance": {"wavelength_nm": 500, "reflectance_percent": 61}, "interband_ε2": {"0.5 eV": 39, "0.75 eV": 28, "1 eV": 29, "1.25 eV": 26, "1.5 eV": 24, "2 eV": 21, "3 eV": 5.9, "5 eV": 4.9}, "plasmonic_quality_−ε1/ε2_at_633_nm": 0.48, "colour_CIELAB": {"L*": 86, "a*": 1, "b*": 2, "C*": 2}, "sunlight_absorbed_by_an_opaque_piece_percent": 32, "daylight_through_a_10_nm_film_percent": 28, "width_of_hyperbolic_range_eV": 0.0, "absorption_of_a_small_sphere_in_water_um2_per_um3": {"400 to 700 nm": 21, "700 to 1350 nm": 5.2}, "mean_interband_ε2_from_800_to_2500_nm": 28}, "ground_state": {"method": "r²SCAN", "program": "dft", "energy_above_hull_meV_per_atom": 13, "magnetic_order": "none"}, "notes_on_the_results": {"notes": ["The free electrons' plasma energy is 5.25 eV (5.7 across c and 4.2 along c). The plasmon is given for light polarised across c, where the crystal conducts best. That polarisation's ε₁ first rises through zero at 4.09 eV, but with an ε₂ of 3.3 that is too damped to count as a plasmon. With such a loss a zero counts only if its width is under a fifth of its energy, and this one's width is 1.82 eV. The lowest zero that is sharp, or has little loss, is the plasmon at 8.26 eV. By axis, the lowest plasmons are: none under 8 eV (a zero at 4.09 eV is too damped) across c and 7.27 eV (a zero at 0.76 eV is too damped) along c.", "Up to 8 eV, the mean ε₂ of the transitions between bands has a local peak of 5.0 at 5.3 eV. For light polarised across c, the ε₂ of the transitions between bands is already over 1 at 0.3 eV, the lowest energy that is looked at, so no onset is given. A clear window, in which it stays under 1 just above the plasmon, is looked for only where the plasmon lies under 5 eV.", "At 633 nm, depending on the polarisation, it reflects 63% across c and 70% along c, a contrast of 7 points.", "Between 0.5 and 5 eV, a small sphere of it in water absorbs with its most prominent peak at 3.69 eV, where its cross-section for each volume is 115 μm² per μm³ and ε is −2.8 + 2.9i for the polarisation that absorbs most. The sphere's plasmon needs ε₁ near −3.5 and a small ε₂.", "From 4.09 eV to 5.11 eV, ε₁ is negative for one polarisation and positive for another, and that is the widest of several such stretches. But to count as hyperbolic it has to be larger in size than ε₂ in both, and no such range is 0.05 eV wide. Within that stretch it comes nearest at 4.44 eV, where ε is 0.67 + 4.4i across c and −0.89 + 4.5i along c."]}, "run_times": {"this_property": ["r²SCAN single point with independent-particle optics (5 atoms, 512 k-points, 76 bands, k·p interpolation between the k-points): 52 s on 4 vCPUs (AMD EPYC)."]}}